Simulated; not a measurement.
{"formula": "Y(NH3)Br3", "space_group": "P-1", "property": "spin–orbit splittings at the band edges", "method": {"name": "r²SCAN with spin–orbit coupling", "program": "dft", "known_error": "In our tests on 11 semiconductors with no atom heavier than tellurium, r²SCAN's split-off energies were typically 5% under the measured ones (in Carrier and Wei, arXiv:cond-mat/0403409), while its gaps are usually too narrow, and its spin splittings have had only one test against measurement (Sakano et al., arXiv:1205.3005)."}, "notes": ["The bands, and so the gap, were made self-consistent with spin–orbit coupling, with no atom moved.", "The crystal has an inversion, which with time reversal keeps every level twofold, so no band's spins are split.", "Coordinates of k are in the reciprocal axes of the conventional cell.", "The remaining notes are on the crystal's structure and ground state.", "The gap in r²SCAN+rVV10 is typically 20 to 30% too narrow, by our tests."], "values": {"r²SCAN_gap_without_the_coupling_eV": 4.28, "r²SCAN_gap_with_the_coupling_eV": 4.19, "valence_top_at": "Γ", "conduction_bottom_at": "near k = (−0.02, 0.17, 0.21)", "valence_spin_splitting_meV": 0, "valence_spin_splitting_coefficient_α_eV_Å": 0, "conduction_spin_splitting_meV": 0, "conduction_spin_splitting_coefficient_α_eV_Å": 0}, "structure": {"cell": {"a": 7.545, "b": 9.788, "c": 9.778, "alpha": 73.03, "beta": 78.57, "gamma": 77.18}, "sites": [["Y", "2i", 0.0765, 0.2, 0.4446], ["Y", "2i", 0.4034, 0.305, 0.0484], ["N", "2i", 0.2841, 0.2875, 0.5434], ["N", "2i", 0.2949, 0.8004, 0.0481], ["H", "2i", 0.1903, 0.7752, 0.0134], ["H", "2i", 0.2724, 0.3981, 0.5104], ["H", "2i", 0.2646, 0.2614, 0.654], ["H", "2i", 0.271, 0.7672, 0.1586], ["H", "2i", 0.2741, 0.9113, 0.0222], ["H", "2i", 0.4189, 0.2479, 0.5144], ["Br", "2i", 0.086, 0.4372, 0.2025], ["Br", "2i", 0.0977, 0.9537, 0.6796], ["Br", "2i", 0.2399, 0.6682, 0.4291], ["Br", "2i", 0.2171, 0.181, 0.9217], ["Br", "2i", 0.4086, 0.071, 0.2957], ["Br", "2i", 0.4049, 0.5567, 0.8214]], "relaxed_in": "r²SCAN+rVV10", "starting_structure": "a guess, made by putting other elements into another crystal's structure, and relaxing or resizing it with learned potentials"}, "ground_state": {"method": "r²SCAN+rVV10", "program": "dft", "energy_above_hull_meV_per_atom": 2, "magnetic_order": "none"}, "notes_on_the_results": {"notes": ["Without the coupling, neither edge is a threefold level that lies clear of the other bands, so no split-off energy is given."]}, "run_times": {"this_property": ["r²SCAN single point, 2 runs (32 atoms): 5 s (18 k-points) and 10 s (64 k-points) on 16 vCPUs (AMD EPYC).", "r²SCAN single point with band energies, 2 runs (32 atoms, 18 k-points): 20 s (bands at 23 k-points) and 22 s (bands at 95 k-points) on 16 vCPUs (Intel Xeon).", "r²SCAN+SOC single point with band energies (32 atoms, 18 k-points, with a search for the band edges over many further k-points): 43 s on 16 vCPUs (Intel Xeon).", "Together these used 27 vCPU-minutes."]}}